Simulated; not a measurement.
{"series": "Loss of CO from MBr3(CO) as a neutral molecule, in the gas", "what_changes": "the central atom, M", "about": "These values are gathered from the members' own records, and the series may have further members that aren't given here. A pair of members is compared in the methods that have both. The methods disagree on it if two put it in opposite orders, each by more than any stated margin, and it's otherwise too close to tell if one is within that margin. Signs are counted likewise. A percentage is null where the mean size is within the margin. Agreement between methods doesn't show that they're right.", "quantities": [{"quantity": "the reaction's enthalpy at 298 K, in kJ/mol", "methods_and_checks": ["Single points, in Gaussian bases, on PBE0-D3(BJ) structures, with shared vibrational and spin–orbit terms. CCSD(T) is in a triple-zeta basis, with MP2's correction to quadruple zeta. A member may never have been made. The check that follows covers only the members that are marked as within it. On 25 measured binding enthalpies of neutral ligands (mostly CO on transition metals, and amines and ethers on group 13), ωB97M-V is off by a mean of 13 kJ/mol (12%), and misses the marks that were set beforehand."], "members": [{"member": "BBr3(CO)", "note": "It's within the check.", "ωB97M-V": 1.1, "PBE0-D3(BJ)": 28.2, "r²SCAN-D4": 29.1, "ωB97M(2)": 3.0, "CCSD(T)": -1.7}, {"member": "AlBr3(CO)", "note": "It's within the check.", "ωB97M-V": 41.7, "PBE0-D3(BJ)": 53.2, "r²SCAN-D4": 55.0, "ωB97M(2)": 44.5, "CCSD(T)": 42.5}, {"member": "GaBr3(CO)", "note": "It's within the check.", "ωB97M-V": 22.1, "PBE0-D3(BJ)": 27.9, "r²SCAN-D4": 29.2, "ωB97M(2)": 25.2, "CCSD(T)": 23.1}, {"member": "InBr3(CO)", "note": "It's within the check.", "ωB97M-V": 26.7, "PBE0-D3(BJ)": 28.1, "r²SCAN-D4": 29.6, "ωB97M(2)": 28.8, "CCSD(T)": 26.8}], "agreement": {"margin": 4.0, "all methods": {"on_each_member's_sign": {"agree": 3, "disagree": 0, "too_close_to_tell": 1}, "on_each_pair's_order": {"agree": 3, "disagree": 0, "too_close_to_tell": 3}}, "PBE0-D3(BJ) against ωB97M-V": {"on_each_member's_sign": {"agree": 3, "disagree": 0, "too_close_to_tell": 1}, "on_each_pair's_order": {"agree": 3, "disagree": 0, "too_close_to_tell": 3}, "mean_difference": 11.4, "mean_absolute_difference_as_percent_of_the_mean_size": 50.0, "mean_absolute_difference_in_changes_between_members_as_percent_of_their_mean_size": 65.5}, "r²SCAN-D4 against ωB97M-V": {"on_each_member's_sign": {"agree": 3, "disagree": 0, "too_close_to_tell": 1}, "on_each_pair's_order": {"agree": 3, "disagree": 0, "too_close_to_tell": 3}, "mean_difference": 12.8, "mean_absolute_difference_as_percent_of_the_mean_size": 56.0, "mean_absolute_difference_in_changes_between_members_as_percent_of_their_mean_size": 64.5}, "ωB97M(2) against ωB97M-V": {"on_each_member's_sign": {"agree": 3, "disagree": 0, "too_close_to_tell": 1}, "on_each_pair's_order": {"agree": 5, "disagree": 0, "too_close_to_tell": 1}, "mean_difference": 2.47, "mean_absolute_difference_as_percent_of_the_mean_size": 10.8, "mean_absolute_difference_in_changes_between_members_as_percent_of_their_mean_size": 3.4}, "CCSD(T) against ωB97M-V": {"on_each_member's_sign": {"agree": 3, "disagree": 0, "too_close_to_tell": 1}, "on_each_pair's_order": {"agree": 5, "disagree": 0, "too_close_to_tell": 1}, "mean_difference": -0.225, "mean_absolute_difference_as_percent_of_the_mean_size": 5.1, "mean_absolute_difference_in_changes_between_members_as_percent_of_their_mean_size": 9.6}}}, {"quantity": "the length of the bond that breaks, in Å", "methods_and_checks": ["Relaxed in PBE0-D3(BJ), in the DFT code. On 33 measured gas-phase bond lengths, PBE0-D3(BJ) is off by a mean of 0.009 Å (0.5%), and passes the marks that were set beforehand."], "members": [{"member": "BBr3(CO)", "PBE0-D3(BJ)": 1.58}, {"member": "AlBr3(CO)", "PBE0-D3(BJ)": 2.155}, {"member": "GaBr3(CO)", "PBE0-D3(BJ)": 2.308}, {"member": "InBr3(CO)", "PBE0-D3(BJ)": 2.613}]}]}